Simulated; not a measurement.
{"formula": "Ca2Pd", "space_group": "P-62m", "property": "electric field gradients and quadrupole couplings", "method": {"name": "r²SCAN", "program": "our DFT code", "known_error": "In our tests on 74 crystals, 83 quadrupole couplings of various elements lay typically 10% from the measured ones, and within 25% four times in five, though small ones can be far off."}, "notes": ["The gradients are for atoms at rest. Vzz is the tensor's principal value of largest size. A coupling is the size of eQVzz/h, for the isotope's tabulated quadrupole moment Q (Stone, IAEA, INDC(NDS)-0833, 2021). A site's number counts its element's sites in the structure's order."], "caution": "Some of these results are doubtful; see the notes after them.", "values": {"sites": {"Ca1": {"Vzz_1e21_V_per_m2": 1.31, "asymmetry": 0.76, "Vzz_axis": "at right angles to c (towards a neighbouring Pd)", "isotope": "43Ca", "quadrupole_coupling_size_MHz": 1.3, "highest_NQR_line_MHz": 0.26}, "Ca2": {"Vzz_1e21_V_per_m2": -0.42, "asymmetry": 0.56, "Vzz_axis": "at right angles to c", "isotope": "43Ca", "quadrupole_coupling_size_MHz": 0.418, "highest_NQR_line_MHz": 0.087}, "Pd1": {"Vzz_1e21_V_per_m2": 7.23, "asymmetry": 0.0, "isotope": "105Pd", "quadrupole_coupling_size_MHz": 115, "highest_NQR_line_MHz": 34.6}, "Pd2": {"Vzz_1e21_V_per_m2": -1.6, "asymmetry": 0.0, "isotope": "105Pd", "quadrupole_coupling_size_MHz": 25.5, "highest_NQR_line_MHz": 7.65}}}, "structure": {"cell": {"a": 7.949, "c": 4.423}, "sites": [["Ca", "3f", 0.4113, 0, 0], ["Ca", "3g", 0.7427, 0, 0.5], ["Pd", "1a", 0, 0, 0], ["Pd", "2d", "1/3", "2/3", 0.5]], "relaxed_in": "r²SCAN", "starting_structure": "a calculated one from the Open Quantum Materials Database"}, "ground_state": {"method": "r²SCAN", "program": "our DFT code", "energy_above_hull_meV_per_atom": 37, "magnetic_order": "none"}, "notes_on_the_results": {"notes": ["The gradient at Pd1 and Pd2 is what is left of large parts that cancel. In our repeats of gradients over 0.3 × 10²¹ V/m² that passed our other checks, our DFT code's and VASP's sizes differed by over a quarter at 3 of 36 sites of Pd and 12 of 55 of Pt.", "At Pd1 and Pd2, a coarser mesh of k-points may change the gradient by up to a quarter, or by 0.04 × 10²¹ V/m² where it is small.", "The remaining notes are on the crystal's structure and ground state.", "Another structure of this formula, one built by analogy with a form of Sr₂Pd, in space group Pnma, lies 9 meV per atom below the crystal."]}, "run_times": {"this_property": ["Our DFT code, r²SCAN single point with electric field gradients (9 atoms, 2,299 k-points): 11 s on 16 vCPUs (AMD EPYC).", "Our DFT code, r²SCAN single point with electric field gradients (9 atoms, 960 k-points): 23 s on 4 vCPUs (AMD EPYC).", "Together these used 4.5 vCPU-minutes."]}}